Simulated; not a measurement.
{"formula": "Sr6Pd3Au", "space_group": "P2_1/m", "property": "Bader charges", "method": {"name": "r²SCAN, with Bader's analysis of the density", "program": "our DFT code", "known_error": "In our tests on over 100 crystals, our DFT code's and VASP's mean charges of an element differed by 0.01 e in the median, and by about 0.3 e at most, in perchlorates, where our DFT code's match a calculation with all the electrons."}, "notes": ["Sites are numbered by element in the order of the structure's list, and are given only where an element's atoms differ by 0.05 e or more.", "A Bader charge is not an oxidation state: in a salt it's usually smaller, and in an alloy it also counts how the atoms share the space.", "Our own script averages the atoms' charges, and gives any maximum of the density on a bond between two like atoms of a non-metal or metalloid to those atoms.", "Electrons between the atoms, as in an electride, count as an atom's unless the density has a maximum there.", "The values leave out spin–orbit coupling."], "structure": {"cell": {"a": 11.142, "b": 4.305, "c": 15.119, "beta": 110.1}, "sites": [["Sr", "2e", 0.0124, 0.25, 0.1146], ["Sr", "2e", 0.2519, 0.25, 0.8178], ["Sr", "2e", 0.336, 0.25, 0.5961], ["Sr", "2e", 0.3506, 0.25, 0.3282], ["Sr", "2e", 0.6321, 0.25, 0.9135], ["Sr", "2e", 0.9376, 0.25, 0.5926], ["Pd", "2e", 0.1743, 0.25, 0.9898], ["Pd", "2e", 0.5875, 0.25, 0.5242], ["Pd", "2e", 0.8405, 0.25, 0.3495], ["Au", "2e", 0.5706, 0.25, 0.2334]], "relaxed_in": "r²SCAN", "starting_structure": "a calculated one from the Alexandria database"}, "values": {"mean_charges_e": {"Sr": 1.16, "Pd": -1.78, "Au": -1.64}, "charges_of_unlike_sites_e": {"Sr1": 0.98, "Sr2": 1.23, "Sr3": 1.29, "Sr4": 1.07, "Sr5": 1.23, "Sr6": 1.19, "Pd1": -2.02, "Pd2": -1.55, "Pd3": -1.79}, "mean_basin_volumes_Å3": {"Sr": 26.9, "Pd": 44.4, "Au": 45.5}}, "ground_state": {"method": "r²SCAN", "program": "our DFT code", "energy_above_hull_meV_per_atom": 55, "magnetic_order": "none"}, "run_times": {"this_property": ["Our DFT code, r²SCAN single point with Bader charges (20 atoms, 144 k-points): 84 s on 16 vCPUs (Intel Xeon)."]}}